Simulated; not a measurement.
{"series": "on β-Si₃N₄(0001) with 6.0 NH₂ and 6.0 NH per nm²: NH₃ replaces one NMe₂ of grafted Zr(NMe₂)₄ after another", "what_changes": "the number of ligands already replaced", "about": "These values are gathered from the members' own records, and the series may have further members that aren't given here. A pair of members is compared in the methods that have both. The methods disagree on it if two put it in opposite orders, each by more than any stated margin, and it's otherwise too close to tell if one is within that margin. Signs are counted likewise. A percentage is null where the mean size is within the margin. Agreement between methods doesn't show that they're right.", "quantities": [{"quantity": "the barrier from the lowest earlier minimum on the surface to the saddle, in eV", "methods_and_checks": ["Plane-wave PAW DFT on slabs in VASP 6.6.1, with no zero-point terms. A learned potential proposed the structures, r²SCAN+rVV10 converged them, and any other method is a single point on those. This sort of step missed our check against measurements. Against 4 measured apparent activation energies, of silanes with silica's OH and of water with Al–CH₃, with zero-point terms added, r²SCAN+rVV10 was off by 0.27 eV on average (31% of their mean size), and too low in 2. On the same structures the error was 0.26 eV (30%) in HSE06-D3(BJ), 0.28 eV (33%) in rev-vdW-DF2, 0.48 eV (56%) in RPBE. Of 5 differences over 0.3 eV between those cases, r²SCAN+rVV10 had the right sign in 3, and was off by 0.45 eV (55%) on average. One reference was measured in supercritical CO₂, and one is our slope through two measured rates. No barrier of a metal precursor, or on a nitride, was checked. As a rough test of energies, one molecule's ligand exchanges in r²SCAN+rVV10 released this share of a whole cycle's measured heat, which includes the film's condensation: 72% for Al₂O₃. These checks, and any counts of repeated searches, are from calculations in our DFT code, another code. On our DFT code's structures for 81 cases, VASP's barriers and energies differed from that code's by a mean 0.016 eV in r²SCAN+rVV10 (1.4% of their mean size), by 0.009 eV or less in HSE06-D3(BJ) and RPBE (under 1%), and by 0.031 eV in rev-vdW-DF2 (3%). In the 38 quickest of 64 cases that were repeated whole, r²SCAN+rVV10's values differed by a median 0.013 eV (1%). But three of those searches ended with another path or site, and had values up to fourfold, or 1.5 eV, apart. RPBE has no dispersion term, so can put a state that dispersion binds, as it does a large adsorbed molecule, far too high. The methods' agreement is therefore also counted without it. A value “on a cluster” is a hybrid's on the slab, corrected to the named method on a cluster that is cut from it, and so isn't independent of that hybrid's."], "agreement": {"margin": 0.03, "all methods but CCSD(T) on a cluster and RPBE and ωB97M-V on a cluster": {"on_each_pair's_order": {"agree": 0, "disagree": 0, "too_close_to_tell": 1}}, "all methods": {"on_each_pair's_order": {"agree": 0, "disagree": 0, "too_close_to_tell": 1}}, "HSE06-D3(BJ) against r²SCAN+rVV10": {"on_each_pair's_order": {"agree": 0, "disagree": 0, "too_close_to_tell": 1}, "mean_difference": 0.085, "mean_absolute_difference_as_percent_of_the_mean_size": 10.2}, "rev-vdW-DF2 against r²SCAN+rVV10": {"on_each_pair's_order": {"agree": 0, "disagree": 0, "too_close_to_tell": 1}, "mean_difference": -0.005, "mean_absolute_difference_as_percent_of_the_mean_size": 3.0}, "RPBE against r²SCAN+rVV10": {"on_each_pair's_order": {"agree": 0, "disagree": 0, "too_close_to_tell": 1}, "mean_difference": 0.145, "mean_absolute_difference_as_percent_of_the_mean_size": 22.3}, "ωB97M-V on a cluster against r²SCAN+rVV10": {"on_each_pair's_order": {"agree": 0, "disagree": 0, "too_close_to_tell": 1}, "mean_difference": 0.11, "mean_absolute_difference_as_percent_of_the_mean_size": 13.3}}}, {"quantity": "the largest rise on the whole way from the reactants to the products, any desorption included, in eV", "methods_and_checks": ["Plane-wave PAW DFT on slabs in VASP 6.6.1, with no zero-point terms. A learned potential proposed the structures, r²SCAN+rVV10 converged them, and any other method is a single point on those. This sort of step missed our check against measurements. Against 4 measured apparent activation energies, of silanes with silica's OH and of water with Al–CH₃, with zero-point terms added, r²SCAN+rVV10 was off by 0.27 eV on average (31% of their mean size), and too low in 2. On the same structures the error was 0.26 eV (30%) in HSE06-D3(BJ), 0.28 eV (33%) in rev-vdW-DF2, 0.48 eV (56%) in RPBE. Of 5 differences over 0.3 eV between those cases, r²SCAN+rVV10 had the right sign in 3, and was off by 0.45 eV (55%) on average. One reference was measured in supercritical CO₂, and one is our slope through two measured rates. No barrier of a metal precursor, or on a nitride, was checked. As a rough test of energies, one molecule's ligand exchanges in r²SCAN+rVV10 released this share of a whole cycle's measured heat, which includes the film's condensation: 72% for Al₂O₃. These checks, and any counts of repeated searches, are from calculations in our DFT code, another code. On our DFT code's structures for 81 cases, VASP's barriers and energies differed from that code's by a mean 0.016 eV in r²SCAN+rVV10 (1.4% of their mean size), by 0.009 eV or less in HSE06-D3(BJ) and RPBE (under 1%), and by 0.031 eV in rev-vdW-DF2 (3%). In the 38 quickest of 64 cases that were repeated whole, r²SCAN+rVV10's values differed by a median 0.013 eV (1%). But three of those searches ended with another path or site, and had values up to fourfold, or 1.5 eV, apart. RPBE has no dispersion term, so can put a state that dispersion binds, as it does a large adsorbed molecule, far too high. The methods' agreement is therefore also counted without it. A value “on a cluster” is a hybrid's on the slab, corrected to the named method on a cluster that is cut from it, and so isn't independent of that hybrid's."], "agreement": {"margin": 0.03, "all methods but CCSD(T) on a cluster and RPBE and ωB97M-V on a cluster": {"on_each_pair's_order": {"agree": 0, "disagree": 1}}, "all methods": {"on_each_pair's_order": {"agree": 0, "disagree": 1}}, "HSE06-D3(BJ) against r²SCAN+rVV10": {"on_each_pair's_order": {"agree": 0, "disagree": 1}, "mean_difference": -0.03, "mean_absolute_difference_as_percent_of_the_mean_size": 6.1}, "rev-vdW-DF2 against r²SCAN+rVV10": {"on_each_pair's_order": {"agree": 0, "disagree": 0, "too_close_to_tell": 1}, "mean_difference": -0.07, "mean_absolute_difference_as_percent_of_the_mean_size": 7.1}, "RPBE against r²SCAN+rVV10": {"on_each_pair's_order": {"agree": 0, "disagree": 1}, "mean_difference": -0.005, "mean_absolute_difference_as_percent_of_the_mean_size": 20.9}, "ωB97M-V on a cluster against r²SCAN+rVV10": {"on_each_pair's_order": {"agree": 0, "disagree": 0, "too_close_to_tell": 1}, "mean_difference": -0.04, "mean_absolute_difference_as_percent_of_the_mean_size": 4.1}}}, {"quantity": "the saddle's energy from the gas, in eV", "methods_and_checks": ["Plane-wave PAW DFT on slabs in VASP 6.6.1, with no zero-point terms. A learned potential proposed the structures, r²SCAN+rVV10 converged them, and any other method is a single point on those. This sort of step missed our check against measurements. Against 4 measured apparent activation energies, of silanes with silica's OH and of water with Al–CH₃, with zero-point terms added, r²SCAN+rVV10 was off by 0.27 eV on average (31% of their mean size), and too low in 2. On the same structures the error was 0.26 eV (30%) in HSE06-D3(BJ), 0.28 eV (33%) in rev-vdW-DF2, 0.48 eV (56%) in RPBE. Of 5 differences over 0.3 eV between those cases, r²SCAN+rVV10 had the right sign in 3, and was off by 0.45 eV (55%) on average. One reference was measured in supercritical CO₂, and one is our slope through two measured rates. No barrier of a metal precursor, or on a nitride, was checked. As a rough test of energies, one molecule's ligand exchanges in r²SCAN+rVV10 released this share of a whole cycle's measured heat, which includes the film's condensation: 72% for Al₂O₃. These checks, and any counts of repeated searches, are from calculations in our DFT code, another code. On our DFT code's structures for 81 cases, VASP's barriers and energies differed from that code's by a mean 0.016 eV in r²SCAN+rVV10 (1.4% of their mean size), by 0.009 eV or less in HSE06-D3(BJ) and RPBE (under 1%), and by 0.031 eV in rev-vdW-DF2 (3%). In the 38 quickest of 64 cases that were repeated whole, r²SCAN+rVV10's values differed by a median 0.013 eV (1%). But three of those searches ended with another path or site, and had values up to fourfold, or 1.5 eV, apart. RPBE has no dispersion term, so can put a state that dispersion binds, as it does a large adsorbed molecule, far too high. The methods' agreement is therefore also counted without it. A value “on a cluster” is a hybrid's on the slab, corrected to the named method on a cluster that is cut from it, and so isn't independent of that hybrid's."], "agreement": {"margin": 0.03, "all methods but CCSD(T) on a cluster and RPBE and ωB97M-V on a cluster": {"on_each_pair's_order": {"agree": 1, "disagree": 0}}, "all methods": {"on_each_pair's_order": {"agree": 0, "disagree": 1}}, "HSE06-D3(BJ) against r²SCAN+rVV10": {"on_each_pair's_order": {"agree": 1, "disagree": 0}, "mean_difference": 0.065, "mean_absolute_difference_as_percent_of_the_mean_size": 36.1}, "rev-vdW-DF2 against r²SCAN+rVV10": {"on_each_pair's_order": {"agree": 1, "disagree": 0}, "mean_difference": 0.04, "mean_absolute_difference_as_percent_of_the_mean_size": 22.2}, "RPBE against r²SCAN+rVV10": {"on_each_pair's_order": {"agree": 0, "disagree": 1}, "mean_difference": 0.46, "mean_absolute_difference_as_percent_of_the_mean_size": 255.6}, "ωB97M-V on a cluster against r²SCAN+rVV10": {"on_each_pair's_order": {"agree": 1, "disagree": 0}, "mean_difference": 0.145, "mean_absolute_difference_as_percent_of_the_mean_size": 80.6}}}, {"quantity": "the adsorption energy, in eV", "methods_and_checks": ["Plane-wave PAW DFT on slabs in VASP 6.6.1, with no zero-point terms. A learned potential proposed the structures, r²SCAN+rVV10 converged them, and any other method is a single point on those. This sort of step missed our check against measurements. Against 4 measured apparent activation energies, of silanes with silica's OH and of water with Al–CH₃, with zero-point terms added, r²SCAN+rVV10 was off by 0.27 eV on average (31% of their mean size), and too low in 2. On the same structures the error was 0.26 eV (30%) in HSE06-D3(BJ), 0.28 eV (33%) in rev-vdW-DF2, 0.48 eV (56%) in RPBE. Of 5 differences over 0.3 eV between those cases, r²SCAN+rVV10 had the right sign in 3, and was off by 0.45 eV (55%) on average. One reference was measured in supercritical CO₂, and one is our slope through two measured rates. No barrier of a metal precursor, or on a nitride, was checked. As a rough test of energies, one molecule's ligand exchanges in r²SCAN+rVV10 released this share of a whole cycle's measured heat, which includes the film's condensation: 72% for Al₂O₃. These checks, and any counts of repeated searches, are from calculations in our DFT code, another code. On our DFT code's structures for 81 cases, VASP's barriers and energies differed from that code's by a mean 0.016 eV in r²SCAN+rVV10 (1.4% of their mean size), by 0.009 eV or less in HSE06-D3(BJ) and RPBE (under 1%), and by 0.031 eV in rev-vdW-DF2 (3%). In the 38 quickest of 64 cases that were repeated whole, r²SCAN+rVV10's values differed by a median 0.013 eV (1%). But three of those searches ended with another path or site, and had values up to fourfold, or 1.5 eV, apart. RPBE has no dispersion term, so can put a state that dispersion binds, as it does a large adsorbed molecule, far too high. The methods' agreement is therefore also counted without it. A value “on a cluster” is a hybrid's on the slab, corrected to the named method on a cluster that is cut from it, and so isn't independent of that hybrid's."], "agreement": {"margin": 0.03, "all methods but CCSD(T) on a cluster and RPBE and ωB97M-V on a cluster": {"on_each_pair's_order": {"agree": 1, "disagree": 0}}, "all methods": {"on_each_pair's_order": {"agree": 1, "disagree": 0}}, "HSE06-D3(BJ) against r²SCAN+rVV10": {"on_each_pair's_order": {"agree": 1, "disagree": 0}, "mean_difference": -0.015, "mean_absolute_difference_as_percent_of_the_mean_size": 2.3}, "rev-vdW-DF2 against r²SCAN+rVV10": {"on_each_pair's_order": {"agree": 1, "disagree": 0}, "mean_difference": 0.045, "mean_absolute_difference_as_percent_of_the_mean_size": 6.9}, "RPBE against r²SCAN+rVV10": {"on_each_pair's_order": {"agree": 1, "disagree": 0}, "mean_difference": 0.315, "mean_absolute_difference_as_percent_of_the_mean_size": 48.5}, "ωB97M-V on a cluster against r²SCAN+rVV10": {"on_each_pair's_order": {"agree": 1, "disagree": 0}, "mean_difference": 0.03, "mean_absolute_difference_as_percent_of_the_mean_size": 4.6}}}, {"quantity": "the reaction energy, in eV"}]}